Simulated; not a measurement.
{"formula": "CaRhIrO6", "space_group": "P-31c", "property": "band gap", "method": {"name": "HSE06, without phonons or spin–orbit coupling", "program": "dft", "known_error": "In our one test on a magnet of a 4d or 5d metal HSE06's gap was about 2 eV wider than the measured one, and in 44 magnetic insulators of 3d metals it missed by 0.7 eV on average."}, "notes": ["Whether the gap is direct is judged in the zone of the magnetic cell, which is twice as large as the crystal's primitive cell and folds its bands.", "Spin–orbit coupling, which is left out, may change this gap.", "The remaining notes are on the crystal's structure and ground state.", "The magnetic orders were compared without spin–orbit coupling, which is strong on Rh and Ir, and can change which is lowest.", "r²SCAN can choose the wrong magnetic order, or give one to a crystal that really has none."], "caution": "Some of these results are doubtful; see the notes after them.", "values": {"band_gap_eV": 0.85, "gap_type": "indirect", "least_direct_gap_eV": 0.88, "band_gap_with_spin_orbit_eV": null}, "structure": {"cell": {"a": 5.173, "c": 9.9}, "sites": [["Ca", "2b", 0, 0, 0], ["Rh", "2c", "1/3", "2/3", 0.25], ["Ir", "2d", "2/3", "1/3", 0.25], ["O", "12i", 0.0049, 0.3684, 0.644]], "relaxed_in": "r²SCAN", "starting_structure": "a calculated one from the Alexandria database"}, "ground_state": {"method": "r²SCAN", "program": "dft", "energy_above_hull_meV_per_atom": 38, "band_gap_eV": 0.24, "band_gap_with_spin_orbit_eV": 0.18, "magnetic_order": "antiferromagnetic", "kind_of_order_is_decided_in_this_method": false}, "notes_on_the_results": {"notes": ["HSE06 can hold up moments and open a false gap in a compound of a 4d or 5d metal that is really a metal, as many ruthenates and molybdates are.", "HSE06 with spin–orbit coupling isn't set up here for magnets. The change that the coupling makes in r²SCAN would leave a gap of 0.79 eV, but what it does to this partly filled shell there needn't hold in HSE06.", "The remaining notes are on the crystal's structure and ground state.", "The magnetic order is undecided, since the states that were compared may fill their orbitals differently.", "In its magnetic order, a distortion strains the crystal by up to 1.1% and shifts atoms by up to 0.02 Å, which is averaged out in the structure that is given.", "The ground state's band edges weren't searched for again with spin–orbit coupling, so its gap with that may be too wide."]}, "run_times": {"this_property": ["HSE06 single point with band energies, 4 runs (36 atoms, 16 k-points, spin-polarised): from 91 s (bands at 9 k-points) to 2.2 min (bands at 17 k-points) on 16 vCPUs (AMD EPYC), summing to 7.5 min.", "PBEsol+U single point, 8 runs (36 atoms, 6 k-points, spin-polarised): 17 to 30 s each on 4 vCPUs (AMD EPYC), summing to 3.1 min.", "PBEsol+U search for the lowest filling of the orbitals (36 atoms, 6 k-points, spin-polarised, light settings): 2.8 min on 4 vCPUs (AMD EPYC).", "Together these used 2.4 vCPU-hours."]}}